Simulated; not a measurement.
{"material": "amorphous Al₆₀La₄₀ oxynitride with 44% N", "family": "silicate glasses and oxynitrides", "design": {"base": "Al", "second": "La", "second_percent": 40, "third": null, "third_percent": 0, "fourth": null, "fourth_percent": 0, "nitrogen": 44}, "nominal_atomic_percent": {"Al": 26.91, "La": 17.94, "N": 24.26, "O": 30.88}, "method": "One cell of this glass, which learned potentials quenched from the melt and DFT then relaxed. One cell's values scatter about the glass's. Springs kept the hot anions from pairing. So fast a quench leaves more disorder than a real glass has, and the composition may really crystallise or unmix. VASP then calculated the cells in r²SCAN+rVV10 at one k-point, without spin. A cell counts as relaxed if no force is over 0.15 eV/Å. A learned potential proposes how the ions follow a strain or a field, and directions in which it slides are pinned. That can leave one cell's modulus a fifth too high. The moduli are Voigt's averages, an upper bound. Neighbours are counted within 1.32 times the cation's usual distance to its three nearest anions, and their means are over the cations. The mean bond length averages each kind of bond's median. The formation energy is from the elements' crystals and molecules, whose runs had their own cutoff and k-meshes, with no correction. The electrons' responses are plain r²SCAN's. The spectrum is of independent electrons on a finer mesh, with the empty bands raised by HSE06's shift. Tauc's line is fitted where α is 30,000 to 200,000 per cm, and no gap is given where it ends well below the cells' lowest transitions. The index is at 633 nm, from ε∞ in a finite field, with that spectrum's dispersion.", "check_against_measurements": {"summary": "Against measurements on dense films and bulk glasses of oxides and oxynitrides, this method's mean error, and its root-mean-square error in a change, were: density 1% low and 5% (45 cases); Young's modulus 18% low and 21% (29 cases); index 1% high and 3% (34 cases); dielectric constant κ 3% low and 37% (76 cases); Tauc gap 13% low and 23% (31 cases, and 1 with no value). Over amorphous materials of all sorts, they were 1% high and 2% for 50 bond lengths, and 1% high and 13% for 53 coordination numbers. No formation energy or thermal conductivity was compared.", "properties": {"density": {"bar": "met", "least_change_taken_as_resolved": "12%"}, "Young's modulus": {"bar": "missed, with an error in a change of 21% (23% among films), against a bar of 11% and 64% for predicting no change", "least_change_taken_as_resolved": "26%"}, "refractive index": {"bar": "missed, with an error in a change of 4.1% among films, against a bar of 3.5% and 19% for predicting no change", "least_change_taken_as_resolved": "7%"}, "dielectric constant κ": {"bar": "missed, with an error in a change of 37% (45% among films), against a bar of 15% and 90% for predicting no change", "least_change_taken_as_resolved": "45%"}, "Tauc gap": {"bar": "missed, with an error in a change of 23%, against a bar of 9% and 39% for predicting no change", "least_change_taken_as_resolved": "26%"}, "mean bond length": {"bar": "missed, with an error in a change of 2.7% among films, against a bar of 2% and 22% for predicting no change", "least_change_taken_as_resolved": "4%"}, "mean coordination number": {"bar": "missed, with an error in a change of 13% (15% among films), against a bar of 10% and 69% for predicting no change", "least_change_taken_as_resolved": "17%"}}}, "known_limit": "In the comparison with measurements, five of nine films with much La or Zr had a calculated κ of 1.6 to 1.8 times the measured one, though two of LaLuO₃ had a third too little. So a rise in κ that comes from adding either may not be real.", "atoms_in_the_cell": {"Al": 26, "La": 17, "N": 23, "O": 30}, "density_g_per_cm3": 4.598, "youngs_modulus_gpa": 108.072, "mean_coordination": 4.907, "mean_bond_length_angstrom": 2.184, "formation_energy_ev_per_atom": -2.491, "bulk_modulus_gpa": 88.668, "shear_modulus_gpa": 41.667, "failures": [], "structure_from_the_learned_potential": {"cubic_cell_side_angstrom": 11.187, "positions_angstrom": {"Al": [[2.836, 6.163, 2.338], [7.654, 8.123, 3.186], [10.533, 6.79, 10.205], [0.391, 10.235, 10.734], [7.222, 4.051, 7.373], [5.45, 8.321, 1.701], [9.21, 1.597, 4.928], [6.716, 9.457, 7.946], [6.368, 7.606, 5.944], [5.9, 10.307, 10.665], [6.441, 2.239, 5.789], [2.691, 10.185, 8.557], [2.94, 6.074, 5.571], [7.317, 7.385, 11.031], [5.809, 5.805, 1.404], [0.423, 5.474, 1.596], [3.208, 2.486, 6.466], [7.921, 9.906, 1.515], [2.951, 3.352, 0.724], [4.951, 5.201, 9.807], [5.008, 4.982, 6.618], [9.055, 8.961, 9.787], [4.629, 7.442, 7.962], [8.307, 6.818, 8.053], [10.069, 10.788, 2.491], [10.289, 4.429, 8.278]], "La": [[0.541, 1.304, 8.004], [5.39, 10.794, 4.431], [4.4, 3.59, 3.835], [2.192, 4.538, 8.754], [6.851, 1.905, 1.533], [0.541, 4.058, 5.033], [8.475, 1.062, 8.892], [2.918, 7.92, 10.783], [8.136, 4.803, 3.788], [10.635, 2.089, 0.588], [8.412, 4.543, 10.75], [11.032, 7.55, 3.759], [3.118, 0.254, 1.16], [9.01, 9.845, 5.729], [5.062, 1.963, 9.411], [0.523, 8.031, 7.324], [1.399, 11.037, 4.806]], "N": [[4.625, 6.794, 6.17], [9.192, 9.14, 2.754], [7.556, 9.358, 10.955], [3.315, 4.335, 6.361], [10.641, 5.384, 0.156], [6.378, 4.133, 5.647], [1.577, 10.537, 7.217], [5.285, 0.668, 0.212], [6.283, 5.814, 10.82], [6.556, 7.597, 7.89], [10.886, 8.643, 10.126], [4.28, 6.884, 1.636], [6.4, 9.588, 2.666], [7.661, 7.178, 4.724], [7.328, 1.248, 4.56], [2.212, 10.257, 10.307], [8.711, 7.102, 9.857], [1.183, 6.515, 5.637], [8.608, 4.985, 7.921], [7.076, 7.153, 1.713], [3.902, 3.823, 10.45], [3.682, 6.378, 9.118], [10.422, 0.597, 3.952]], "O": [[3.139, 5.506, 3.9], [2.079, 4.674, 1.593], [1.35, 7.057, 1.967], [3.307, 10.732, 3.43], [2.879, 2.133, 8.148], [1.698, 2.165, 0.34], [4.81, 9.098, 0.22], [9.463, 7.801, 7.089], [9.5, 3.352, 4.966], [4.69, 1.766, 5.736], [8.716, 0.323, 1.43], [8.448, 9.88, 8.312], [7.012, 2.262, 7.482], [5.675, 4.514, 8.237], [7.269, 2.438, 10.376], [0.25, 10.783, 1.297], [1.869, 2.06, 5.422], [5.999, 10.739, 8.917], [6.086, 4.382, 2.435], [6.453, 9.516, 6.147], [3.845, 2.466, 2.008], [0.073, 5.934, 8.744], [10.736, 5.292, 3.155], [11.129, 9.19, 5.298], [10.08, 3.041, 9.455], [9.595, 0.912, 6.656], [3.902, 8.979, 8.354], [0.35, 3.663, 7.305], [8.73, 3.308, 1.571], [10.595, 0.373, 9.973]]}}, "structure_relaxed_by_dft": {"cubic_cell_side_angstrom": 11.175, "positions_angstrom": {"Al": [[2.839, 6.164, 2.34], [7.648, 8.117, 3.185], [10.539, 6.787, 10.197], [0.399, 10.217, 10.728], [7.193, 4.038, 7.384], [5.448, 8.318, 1.711], [9.192, 1.601, 4.919], [6.719, 9.435, 7.935], [6.36, 7.59, 5.933], [5.915, 10.296, 10.645], [6.427, 2.238, 5.782], [2.696, 10.176, 8.545], [2.932, 6.07, 5.567], [7.309, 7.409, 11.023], [5.808, 5.813, 1.393], [0.436, 5.468, 1.586], [3.202, 2.484, 6.452], [7.903, 9.915, 1.525], [2.944, 3.342, 0.737], [4.94, 5.2, 9.796], [4.989, 4.978, 6.603], [9.077, 8.965, 9.782], [4.621, 7.422, 7.95], [8.298, 6.805, 8.064], [10.054, 10.785, 2.489], [10.268, 4.408, 8.281]], "La": [[0.555, 1.291, 8.008], [5.372, 10.769, 4.43], [4.393, 3.594, 3.833], [2.185, 4.503, 8.758], [6.825, 1.949, 1.531], [0.558, 4.071, 5.037], [8.462, 1.054, 8.888], [2.924, 7.908, 10.775], [8.13, 4.795, 3.781], [10.594, 2.073, 0.58], [8.391, 4.564, 10.754], [11.002, 7.552, 3.727], [3.109, 0.243, 1.155], [9.004, 9.828, 5.72], [5.07, 1.968, 9.4], [0.526, 8.012, 7.307], [1.378, 11.037, 4.778]], "N": [[4.609, 6.793, 6.158], [9.175, 9.151, 2.767], [7.571, 9.369, 10.948], [3.295, 4.331, 6.339], [10.648, 5.369, 0.14], [6.368, 4.13, 5.651], [1.594, 10.532, 7.192], [5.29, 0.66, 0.219], [6.269, 5.851, 10.785], [6.543, 7.578, 7.88], [10.916, 8.618, 10.12], [4.284, 6.889, 1.642], [6.402, 9.57, 2.681], [7.65, 7.166, 4.712], [7.315, 1.255, 4.544], [2.215, 10.265, 10.291], [8.713, 7.109, 9.864], [1.169, 6.491, 5.617], [8.58, 4.969, 7.954], [7.084, 7.146, 1.709], [3.924, 3.817, 10.467], [3.652, 6.355, 9.096], [10.414, 0.622, 3.937]], "O": [[3.121, 5.502, 3.901], [2.091, 4.668, 1.6], [1.358, 7.059, 1.943], [3.295, 10.693, 3.408], [2.9, 2.126, 8.139], [1.679, 2.179, 0.335], [4.838, 9.08, 0.209], [9.447, 7.779, 7.085], [9.482, 3.354, 4.967], [4.675, 1.773, 5.711], [8.7, 0.34, 1.435], [8.444, 9.863, 8.308], [6.975, 2.251, 7.484], [5.64, 4.511, 8.23], [7.264, 2.464, 10.374], [0.248, 10.77, 1.296], [1.864, 2.061, 5.406], [6.001, 10.726, 8.899], [6.082, 4.374, 2.408], [6.458, 9.496, 6.134], [3.836, 2.445, 2.012], [0.069, 5.914, 8.732], [10.737, 5.277, 3.14], [11.13, 9.167, 5.283], [10.065, 3.012, 9.452], [9.581, 0.901, 6.64], [3.879, 8.947, 8.359], [0.337, 3.637, 7.31], [8.726, 3.324, 1.584], [10.561, 0.329, 9.956]]}}, "run_times": ["melt and quench on the learned potential PET-MAD-S 1.6 (with VASP's single points, to correct its pressure), 6 runs (96 to 98 atoms): 2,959 to 7,155 s each on 4 vCPUs (AMD EPYC, Intel Xeon).", "r²SCAN+rVV10 relaxation in VASP, 6 runs (96 to 98 atoms): 508 to 1,151 s each on 16 vCPUs (AMD EPYC, Intel Xeon).", "r²SCAN response to a field in VASP, 4 runs (96 to 98 atoms): 2,121 to 3,427 s each on 16 vCPUs (AMD EPYC).", "r²SCAN+rVV10 force constants in VASP, 4 runs (96 to 98 atoms): 994 to 1,428 s each on 16 vCPUs (AMD EPYC).", "r²SCAN+rVV10 elastic constants in VASP, 6 runs (96 to 98 atoms): 945 to 1,803 s each on 16 vCPUs (AMD EPYC, Intel Xeon).", "HSE06 levels in VASP, 4 runs (96 to 98 atoms): 234 to 393 s each on 16 vCPUs (AMD EPYC, Intel Xeon).", "r²SCAN optical spectrum in VASP, 4 runs (96 to 98 atoms): 562 to 1,190 s each on 16 vCPUs (AMD EPYC, Intel Xeon)."]}